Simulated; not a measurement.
{"formula": "SrCuH3", "space_group": "Cmc2_1", "property": "refractive index and optical absorption", "method": {"name": "r²SCAN by independent particles, moved to HSE06's gap, without excitons, local fields, phonons or spin–orbit coupling", "program": "dft", "known_error": "In our tests on 54 crystals with direct gaps over 1.2 eV, it missed the refractive index measured below the gap by 3% on average, while Abbe numbers were about a quarter too high, and absorption near the edge was often only half the measured."}, "notes": ["The onsets share the error of HSE06's gap. In our tests on 80 compounds of Cu or Ag, HSE06 missed the measured gap by 0.35 eV on average, and was usually too narrow.", "Coordinates of k are in the reciprocal axes of the conventional cell.", "The remaining notes are on the crystal's structure and ground state.", "The gap in r²SCAN is typically 20 to 30% too narrow, by our tests."], "caution": "Some of these results are doubtful; see the notes after them.", "values": {"refractive_index_at_long_wavelengths": 2.29, "electronic_permittivity": 5.25, "refractive_index_at_589_nm": 2.51, "refractive_index_at_589_nm_by_polarisation": {"along a": 2.48, "along b": 2.47, "along c": 2.58}, "birefringence_at_long_wavelengths": 0.077, "birefringence_at_589_nm": 0.114, "abbe_number": null, "onset_of_direct_absorption_at_1_per_μm_eV": 2.57, "onset_above_band_gap_eV": 0.57, "onset_of_direct_absorption_at_10_per_μm_eV": 3.16, "direct_absorption_at_589_nm_per_μm": 0.04, "efficiency_of_an_ideal_solar_cell_0.5_μm_thick_by_direct_absorption_percent": 10.1}, "structure": {"cell": {"a": 4.941, "b": 11.01, "c": 4.537}, "sites": [["Sr", "4a", 0, 0.1446, 0], ["Cu", "4a", 0, 0.4318, 0.0426], ["H", "4a", 0, 0.4315, 0.4093], ["H", "8b", 0.2415, 0.1548, 0.4892]], "relaxed_in": "r²SCAN", "starting_structure": "a calculated one from the Alexandria database"}, "ground_state": {"method": "r²SCAN", "program": "dft", "energy_above_hull_meV_per_atom": 10, "magnetic_order": "none"}, "notes_on_the_results": {"notes": ["Every transition is moved up by 0.60 eV, which makes the least direct gap 2.01 eV, as in HSE06. That is also its band gap.", "The transition across r²SCAN's least direct gap, at the zone-boundary point k = (0, 1, 0), is forbidden or nearly so: its Kane energy 2|p|²/m is under 0.01 eV. The first transition at that point whose mean Kane energy is 1 eV or more lies 1.05 eV higher.", "Direct absorption that is under 1 per μm, but can still matter in a thick piece, begins at the least direct gap of 2.01 eV.", "Some polarisation reaches 1 per μm at 2.41 eV, and at 2.75 eV all of them do, a spread of 0.33 eV. By axis, it is first reached at 2.41 eV along a, 2.58 eV along b and 2.75 eV along c.", "Up to 9 eV, the mean ε₂, smoothed by 0.1 eV, has peaks of 9.7 at 3.8 eV and 4.0 at 7.2 eV.", "Light of 589 nm lies above the direct gap, so the index there is the real part of a complex one, which we haven't tested and which can change fast with the wavelength. The mean index rises by 0.2353 from 656 to 486 nm, for an Abbe number of 6.4, which doesn't count, since the crystal absorbs at or near those wavelengths.", "Sunlight (AM1.5G) offers 14.5 mA/cm² above the band gap of 2.01 eV, of which a film 500 nm thick on a mirror, with no reflection at its front, absorbs 6.5. With only the radiative loss of a perfect absorber with that gap, a film's efficiency would be 10.1%."]}, "run_times": {"this_property": ["HSE06 single point with band energies (10 atoms, 162 k-points, bands at 4 k-points): 12 s on 16 vCPUs (AMD EPYC).", "r²SCAN single point with independent-particle optics (10 atoms, 144 k-points, 36-point k-mesh for the optics, 71 bands, k·p interpolation between the k-points): 73 s on 4 vCPUs (Intel Xeon).", "r²SCAN single point with independent-particle optics (10 atoms, 144 k-points, 1 k-point for the optics, 24 empty bands): 28 s on 4 vCPUs (Intel Xeon).", "Together these used 9.9 vCPU-minutes."]}}